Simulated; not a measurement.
{"formula": "Cu2CdGeTeS3", "space_group": "Cm", "property": "phonon spectrum", "method": {"name": "harmonic phonons by finite displacements in r²SCAN", "program": "The DFT code for the forces and phonopy 4.13 for the dynamical matrices, with our own scripts for the force constants, their interpolation and the sums", "known_error": "In our tests of r²SCAN on insulators without moments, the highest optical frequency at Γ, without any longitudinal shift, was typically 1.3% from the measured one (91 crystals) and the entropy at 298 K 1.2% (62), with nine in ten within about 6 and 4%, but one soft polar mode was 30% too low. Those tests had phonopy's usual interpolation, and not this one, which hasn't been tested against measurement. It's least sure for the softest sound waves, which it can make too stiff or too soft, and so for the displacements, above all in layers, chains or molecules."}, "notes": ["The force constants are from frozen waves at 6 distinct wavevectors, on a superlattice that is at least 11 Å across.", "The LO–TO splitting is from Born charges and ε∞ found by perturbation theory with r²SCAN.", "The optical frequencies at Γ are without the shift of the longitudinal modes.", "The sums over the modes are given whether or not the crystal survives to each temperature, and leave out anharmonicity and thermal expansion.", "An instability between the calculated wavevectors could be missed, as could a weak one to a uniform strain.", "The Debye temperature is that of a Debye spectrum with the same mean frequency, and can lie far from the usual one, which rests on the sound waves.", "Wavevectors q are in the reciprocal axes of the conventional cell. After ≡ comes the shortest equivalent one.", "The values leave out spin–orbit coupling.", "The remaining notes are on the crystal's structure and ground state.", "r²SCAN puts Cu's and Ag's filled d levels too high, so such a compound's gap is typically 0.6 to 1.1 eV too narrow, and can close."], "structure": {"cell": {"a": 8.033, "b": 7.992, "c": 6.672, "beta": 125.58}, "sites": [["Cu", "4b", 0, 0.2234, 0], ["Cd", "2a", 0.4881, 0, 0.4547], ["Ge", "2a", 0.9656, 0, 0.4669], ["Te", "2a", 0.3575, 0, 0.7596], ["S", "2a", 0.8784, 0, 0.7346], ["S", "4b", 0.3474, 0.2754, 0.2073]], "relaxed_in": "r²SCAN", "starting_structure": "a calculated one from the Open Quantum Materials Database"}, "values": {"has_imaginary_modes": false, "highest_frequency_cm-1": 365, "optical_frequencies_at_gamma_cm-1": [55, 55, 75, 76, 96, 101, 134, 149, 149, 163, 170, 224, 240, 243, 258, 269, 278, 278, 322, 329, 352], "highest_longitudinal_frequency_at_gamma_cm-1": 365, "frequencies_at_zone_boundary_cm-1": {"q = (1, 0, 1/2)": [43, 47, 52, 56, 60, 67, 84, 89, 127, 131, 148, 155, 161, 167, 217, 235, 237, 267, 269, 274, 286, 328, 329, 359], "q = (1/2, 1/2, 1/2)": [46, 51, 62, 69, 72, 81, 90, 91, 118, 129, 135, 150, 159, 164, 223, 234, 254, 259, 267, 273, 282, 325, 341, 359], "q = (0, 0, 1/2)": [46, 48, 57, 60, 67, 68, 79, 92, 112, 124, 151, 153, 161, 167, 215, 240, 248, 259, 271, 276, 279, 328, 334, 365], "q = (1, 0, 0) ≡ (0, 1, 0)": [46, 46, 50, 55, 59, 64, 82, 85, 128, 131, 142, 152, 162, 162, 229, 240, 245, 264, 265, 272, 286, 330, 331, 360], "q = (1/2, 1/2, 0)": [47, 54, 62, 67, 71, 83, 88, 94, 112, 124, 142, 149, 159, 168, 215, 233, 253, 263, 268, 276, 283, 323, 346, 352]}, "dispersion_cm-1": {"(ζ, 0, 0)": {"ζ = 0": [0, 0, 0, 55, 55, 75, 76, 96, 101, 135, 149, 150, 163, 170, 224, 243, 245, 258, 272, 278, 289, 329, 330, 352], "ζ = 1/4*": [25, 28, 55, 55, 61, 74, 77, 95, 98, 135, 148, 149, 164, 169, 218, 242, 251, 257, 273, 275, 285, 330, 332, 353], "ζ = 1/2*": [39, 44, 56, 63, 72, 77, 90, 91, 103, 135, 145, 146, 165, 166, 214, 241, 253, 261, 270, 273, 282, 331, 334, 355], "ζ = 3/4*": [44, 48, 54, 62, 65, 70, 84, 84, 122, 133, 143, 149, 164, 164, 222, 240, 248, 265, 266, 273, 283, 330, 332, 358], "ζ = 1": [46, 46, 50, 55, 59, 64, 82, 85, 128, 131, 142, 152, 162, 162, 229, 240, 245, 264, 265, 272, 286, 330, 331, 360]}, "(0, ζ, 0)": {"ζ = 0": [0, 0, 0, 55, 56, 75, 76, 96, 101, 134, 149, 151, 164, 170, 224, 240, 258, 259, 269, 278, 279, 322, 348, 352], "ζ = 1/4*": [20, 28, 46, 55, 58, 75, 79, 93, 101, 133, 148, 150, 163, 168, 225, 241, 248, 258, 276, 277, 281, 321, 348, 353], "ζ = 1/2*": [36, 49, 55, 58, 67, 81, 83, 87, 101, 131, 143, 154, 161, 165, 227, 238, 243, 260, 273, 280, 283, 321, 345, 356], "ζ = 3/4*": [45, 53, 55, 57, 60, 71, 79, 88, 120, 129, 141, 156, 159, 163, 229, 238, 245, 261, 268, 276, 285, 324, 338, 359], "ζ = 1": [46, 46, 50, 55, 59, 64, 82, 85, 128, 131, 142, 152, 162, 162, 229, 240, 245, 264, 265, 272, 286, 330, 331, 360]}, "(0, 0, ζ)": {"ζ = 0": [0, 0, 0, 55, 55, 75, 76, 96, 101, 135, 149, 150, 163, 170, 224, 240, 243, 258, 274, 278, 285, 324, 329, 361], "ζ = 1/8*": [18, 19, 31, 55, 55, 74, 76, 95, 100, 135, 150, 151, 163, 169, 222, 242, 243, 258, 274, 277, 283, 324, 330, 361], "ζ = 1/4*": [34, 36, 52, 56, 61, 72, 77, 93, 97, 135, 151, 152, 165, 166, 219, 242, 246, 259, 272, 277, 281, 326, 332, 363], "ζ = 3/8*": [43, 45, 57, 57, 66, 69, 81, 94, 100, 131, 151, 153, 162, 166, 216, 241, 248, 259, 271, 276, 280, 327, 334, 364], "ζ = 1/2": [46, 48, 57, 60, 67, 68, 79, 92, 112, 124, 151, 153, 161, 167, 215, 240, 248, 259, 271, 276, 279, 328, 334, 365]}}, "density_of_states": {"bin_width_cm-1": 20, "percent_of_modes": [0, 1, 12, 11, 9, 2, 6, 10, 7, 0, 2, 6, 6, 11, 4, 0, 7, 5, 1]}, "mean_frequency_cm-1": 175, "mean_frequency_by_element_cm-1": {"Cu": 112, "Cd": 95, "Ge": 193, "Te": 122, "S": 256}, "debye_temperature_of_the_mean_frequency_K": 336, "widest_gap_cm-1": 43, "branch_groups": [{"branches": 14, "range_cm-1": [0, 171], "kinetic_energy_percent": {"Cu": 40, "Cd": 20, "Te": 19, "Ge": 12}}, {"branches": 7, "range_cm-1": [214, 289], "kinetic_energy_percent": {"S": 78}}, {"branches": 3, "range_cm-1": [321, 365], "kinetic_energy_percent": {"S": 75, "Ge": 24}}], "zero_point_energy_meV_per_atom": 32.6, "vibrational_free_energy_meV_per_atom": {"50 K": 32, "100 K": 27, "200 K": 6, "298 K": -25, "600 K": -164, "1000 K": -406}, "vibrational_entropy_J_per_K_mol_atoms": {"50 K": 5.1, "100 K": 13.2, "200 K": 26.1, "298 K": 35.0, "600 K": 51.7, "1000 K": 64.3}, "isochoric_heat_capacity_J_per_K_mol_atoms": {"50 K": 8.3, "100 K": 15.3, "200 K": 21.3, "298 K": 23.1, "600 K": 24.5, "1000 K": 24.8}, "isochoric_specific_heat_at_298_K_J_per_g_K": 0.345, "mean_on_site_force_constant_N_per_m": {"Cu": 58, "Cd": 84, "Ge": 203, "Te": 139, "S": 136}, "rms_displacement_along_one_axis_at_298_K_Å": {"Cu": 0.132, "Cd": 0.125, "Ge": 0.091, "Te": 0.102, "S": 0.1}, "rms_displacement_along_one_axis_at_0_K_Å": {"Cu": 0.054, "Cd": 0.046, "Ge": 0.041, "Te": 0.039, "S": 0.051}, "rms_displacement_by_axis_at_298_K_Å": {"Cu": {"a": 0.131, "b": 0.131, "c": 0.13}, "Cd": {"a": 0.119, "b": 0.124, "c": 0.13}, "Ge": {"a": 0.091, "b": 0.095, "c": 0.09}, "Te": {"a": 0.099, "b": 0.106, "c": 0.108}, "S": {"a": 0.1, "b": 0.101, "c": 0.098}}}, "ground_state": {"method": "r²SCAN", "program": "dft", "energy_above_hull_meV_per_atom": 41, "magnetic_order": "none"}, "notes_on_the_results": {"notes": ["For the interpolation, each force constant, apart from the dipoles' part, which is summed by Ewald's method, is shared among its pair's periodic images, with weights that fall as the seventh power of their distance, and the shares are then adjusted to meet Born and Huang's conditions of rotational invariance and zero stress. That leaves the modes at the superlattice's own wavevectors as they were calculated.", "The zone's boundary is listed only where a wave doubles the cell. The softest mode there has 45% of its kinetic energy on Cd and 39% on Te. Cd moves furthest.", "The dispersion's lines are in the reciprocal axes of the conventional cell, and run from Γ up to the wave that doubles the primitive cell. A point with * is interpolated, which is least sure for the lowest branches, and can make a real mode imaginary, or an imaginary one real. At ζ = 0 the longitudinal modes have their shift for that direction."]}, "run_times": {"this_property": ["r²SCAN single point (8 atoms, 288 k-points): 32 s on 4 vCPUs (AMD EPYC).", "r²SCAN single point, 120 runs: from 14 s (8 atoms, 288 k-points) to 48 s (16 atoms, 144 k-points) on 16 vCPUs (AMD EPYC), summing to 56 min.", "r²SCAN DFPT permittivity and Born charges with their ground state (8 atoms, 245 k-points, further k-points of its own for the field's response): 1.9 min on 16 vCPUs (AMD EPYC).", "phonopy, phonon spectrum and thermal properties from given force constants (8 atoms): 2 s on 4 vCPUs (Intel Xeon).", "phonopy, phonon spectrum and thermal properties from given force constants (8 atoms): 12 s on 1 vCPU (Intel Xeon).", "phonopy, phonon density of states from given force constants (8 atoms): 4 s on 1 vCPU (Intel Xeon).", "phonopy, phonon dispersion from given force constants (8 atoms): 1 s on 1 vCPU (Intel Xeon).", "Together these used 15 vCPU-hours."]}}